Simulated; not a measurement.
{"step": "Al(CH3)I* → AlI* + CH3*", "face": "Al₃Ta(110)", "about": "Part of a network of reactions for the thermal atomic layer deposition of Al3Ta on itself. The slab was cut from the crystal at rev-vdW-DF2's lattice (a = 3.846, c = 8.550 Å), and is 8.1 Å thick, with its lowest 57% of atoms held and Al outermost. In rev-vdW-DF2 it had the lowest surface energy of 23 endings of 9 low-index faces that aren't polar, each in its smallest cell, at chemical potentials midway between those of the film's equilibria with its two neighbouring solids. In rev-vdW-DF2's tests of this slab with Cl, CO and an adatom, a finer k-mesh than the energies' moved an energy of adsorption by up to 0.01 eV (0.7%), a wider cell (where the site was the same) by 0.01 eV (0.6%), and more held layers by 0.04 eV (2.3%), where the percentages are of those energies' mean size.", "method": "Plane-wave PAW DFT in our DFT code. rev-vdW-DF2 made the structures and vibrations, from starts that learned potentials proposed, and r²SCAN+rVV10, optB88-vdW and RPBE are single points on those structures. optB88-vdW is close kin to rev-vdW-DF2, so their agreement shows little, and RPBE has no dispersion, so it binds large fragments too weakly. A star marks what is adsorbed. Each fragment is alone in its cell on a clean face, where a film that grows is crowded and rough. Energies are electronic, with no zero-point energy unless they say so. The slab is Al66Ta18, with its lowest 48 atoms held, in a cell of 1.40 nm² by 25 Å, with a dipole correction. Its k-mesh is 2×2 shifted for structures and 3×3 for energies, which are extrapolated from a Gaussian smearing of 0.2 eV. Each energy had a search for lower electronic states. rev-vdW-DF2's also tested for a magnet, and the other methods have spin only where it found one. Wavenumbers are with the slab held still, so by the reduced mass the stretch of a bond to one of its atoms is too low, by up to about half where that atom is much the lighter. Reactants and products are each at their lowest found, and apart, from runs that aren't among those timed here. Atoms count as bonded within 1.22 times the sum of their covalent radii plus 0.1 Å, and hollows of different stacking aren't told apart.", "search": "The learned potential PET-MAD began 18 scans and 40 guesses with the bonds half made, and refined the lowest, which it also tried at 24 other places. Another learned potential climbed from 32 copies of the lowest tops. DFT tried 4 of the lowest paths, and a lower one may exist. Moves between sites and conformers are taken to be faster than the step. One calculator jumped between all these structures, which is the likely cause of any warning on its trajectory's energy.", "known_errors": ["Against 15 barriers of small molecules on Ru, Rh, Ir and NiAl, derived from measurements (three are those of functionals that match molecular beams, one of them RPBE), the mean absolute error was 0.41 eV (46% of the mean size) in rev-vdW-DF2, 0.50 (55%) in r²SCAN+rVV10, 0.35 (39%) in optB88-vdW and 0.16 (18%) in RPBE. On average rev-vdW-DF2 put the 7 from the gas 0.56 eV (77%) too low, the 5 splittings on the surface 0.29 eV (31%) too low and the 3 recombinations 0.28 eV (22%) too high. In rev-vdW-DF2, 29 differences between them of over 0.2 eV (0.87 on average) were 58% off, and 86% had the right sign. So rev-vdW-DF2 missed our pass mark (0.2 eV and 25%, with differences under 50% off and 85% right in sign). RPBE met it. Trends between faces are barely tested. No measured case had a halogen, a precursor or a large ligand, or was on Mo or a silicide.", "In all 26 whole reactions that were checked against tabulated enthalpies (of metal halides, carbonyls and RuO₄), all four methods put the way from the gaseous precursor to the film too far uphill, by a mean 1.6 to 1.9 eV a molecule (47% to 57% of the mean size). Their spread doesn't show this error, and how it's shared among the steps is unknown.", "A random 162 steps were searched again on PET-MAD alone, about three times as hard and from another seed. In rev-vdW-DF2 its top was over 0.1 eV lower (about 14% of a typical barrier) in 24, and that much higher in 11. Only 10 of the lower ones were converged saddles that lead to the products, and those were at most 0.5 eV lower.", "As a test of the program alone, VASP made r²SCAN+rVV10 single points on the same structures for 1099 steps of smaller fragments without spin. Its barriers differed from our DFT code's by a mean 0.004 eV (0.6% of their mean size), and by at most 0.03."], "outcome": "The top is a saddle that was converged on DFT's forces, with a negative curvature along its mode. DFT relaxations from its two sides gave the structures before and after it. Those could stop at 0.05 eV/Å, so either may be a shelf and no true minimum.", "top_above_the_reactants_eV": {"r²SCAN+rVV10": 0.9, "RPBE": 0.87}, "reaction_energy_eV": {"rev-vdW-DF2": 0.59, "r²SCAN+rVV10": 0.78, "optB88-vdW": 0.55, "RPBE": 0.58, "range": "0.23 eV, 37% of their mean size (0.23 eV without RPBE)", "signs": "agree"}, "rates": {"about": "By transition-state theory, at kT/h over the highest in free energy of the top and the two sides, with no tunnelling, diffusion or count of equivalent paths. Where two fragments meet, a constant is per site, and is to be multiplied by both coverages. The adsorbate's atoms vibrate harmonically on a rigid slab, with imaginary modes and those under 50 cm⁻¹ raised to that, which understates the entropy of what is loosely bound.", "°C": [200, 300, 400], "forward": {"rev-vdW-DF2_zero_point_change_to_the_top_eV": -0.03, "rev-vdW-DF2_prefactor_over_the_top_at_300_°C_per_s": "8.0e+11", "log10_rate_constant_per_s": {"rev-vdW-DF2": [3.6, 5.1, 6.1], "r²SCAN+rVV10": [2.6, 4.2, 5.4], "optB88-vdW": [3.6, 5.0, 6.1], "RPBE": [2.9, 4.5, 5.6], "range": [1.0, 0.9, 0.7], "range_without_RPBE": [1.0, 0.9, 0.7]}}, "backward": {"rev-vdW-DF2_zero_point_change_to_the_top_eV": -0.02, "rev-vdW-DF2_prefactor_over_the_top_at_300_°C_per_s": "7.6e+11", "log10_rate_constant_per_s": {"rev-vdW-DF2": [9.8, 10.2, 10.4], "r²SCAN+rVV10": [10.8, 11.0, 11.2], "optB88-vdW": [9.4, 9.8, 10.1], "RPBE": [9.0, 9.5, 9.9], "range": [1.8, 1.5, 1.3], "range_without_RPBE": [1.4, 1.2, 1.1]}}}, "in_rev-vdW-DF2": {"apart": {"Al(CH3)I*": "Al to 4 Al and 1 Ta; I to 1 Al", "AlI*": "Al to 4 Al and 1 Ta; I to 1 Al", "CH3*": "C to 1 Al"}, "along_the_path": {"before": {"eV_against_the_top_on_the_structures_mesh": -0.84, "parting_Al1–C2_Å": 1.98, "bonded": "Al to 4 Al and 1 Ta; I to 1 Al"}, "top": {"eV_against_the_top_on_the_structures_mesh": 0.0, "parting_Al1–C2_Å": 3.81, "bonded": "Al to 4 Al and 1 Ta; C to 2 Al"}, "after": {"eV_against_the_top_on_the_structures_mesh": -0.22, "parting_Al1–C2_Å": 5.34, "bonded": "Al to 4 Al and 1 Ta; C to 1 Al; I to 1 Al"}}, "at_the_top": {"bonds_to_the_slab_Å": {"Al1–Al(s)": [2.49, 2.88, 2.89, 2.94], "Al1–Ta(s)": [2.63], "C2–Al(s)": [2.19, 2.26]}, "own_bonds_Å": {"C2–H3": 1.11, "C2–H4": 1.1, "C2–H5": 1.11, "Al1–I6": 2.59}, "bader_charge_e": "not given, as its basins were doubtful", "work_function_eV": {"clean": 4.01, "with_it": 4.13}, "d_band_centre_of_the_bonded_atoms_when_clean_eV": 0.47, "largest_move_of_a_slab_atom_Å": 0.76, "wavenumbers_cm-1": "17 25 37 90 115 155 207 254 337 362 419 615 1176 1362 1368 2857 2887 3003", "structure_Å": "Al1 0.00 0.00 1.15; C2 3.47 1.41 1.83; H3 2.61 1.93 2.30; H4 3.49 0.37 2.20; H5 4.31 1.97 2.31; I6 -0.42 -1.59 3.14; Ta(s) 0.81 -0.48 -1.31; Al(s) -1.93 -0.33 -1.05; Al(s) -0.76 2.28 0.50; Al(s) -0.60 -2.59 0.00; Al(s) 2.07 1.71 0.09; Al(s) 4.74 1.73 0.08"}}, "doubts": ["Some of these results are doubtful; see the notes after them."], "notes_on_the_results": {"doubts": ["AlI* moves an atom of the slab by 0.86 Å, so it doesn't simply lie on the face as that was cut.", "On a rigid slab the saddle has no imaginary mode, so its lowest one is left out of the rates.", "The top moves an atom of the slab by 0.76 Å, so it doesn't simply lie on the face as that was cut."]}, "run_times": ["a search for a fragment's poses with the learned potential PET-MAD (90 atoms): 481 s on 16 vCPUs (AMD EPYC).", "a search for a step's saddles with the learned potential PET-MAD (90 atoms): 1,106 s on 16 vCPUs (Intel Xeon).", "rev-vdW-DF2 search for a saddle and its ends in our DFT code, with the learned potential PET-MAD choosing the steps, 2 runs (90 atoms): 734 to 2,080 s each on 16 vCPUs (AMD EPYC).", "rev-vdW-DF2 relaxation of a slab in our DFT code (84 atoms): 35 s on 16 vCPUs (AMD EPYC).", "rev-vdW-DF2 single point on a slab in our DFT code, with a search for lower electronic states, 3 runs (84 to 90 atoms): 18 to 240 s each on 16 vCPUs (AMD EPYC).", "r²SCAN+rVV10 single point on a slab in our DFT code, with a search for lower electronic states, 2 runs (84 to 90 atoms): 126 to 451 s each on 16 vCPUs (AMD EPYC, Intel Xeon).", "optB88-vdW single point on a slab in our DFT code, with a search for lower electronic states, 2 runs (84 to 90 atoms): 29 to 148 s each on 16 vCPUs (AMD EPYC, Intel Xeon).", "RPBE single point on a slab in our DFT code, with a search for lower electronic states, 2 runs (84 to 90 atoms): 28 to 304 s each on 16 vCPUs (AMD EPYC, Intel Xeon).", "searches for saddles and their ends with a learned potential, and not DFT (90 atoms): 27 s on one shared H100.", "rev-vdW-DF2 force constants of an adsorbate by finite differences in our DFT code (90 atoms): 537 s on 16 vCPUs (AMD EPYC)."]}